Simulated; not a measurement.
{"formula": "La11Ag9Au4", "space_group": "Cmmm", "property": "Bader charges", "method": {"name": "r²SCAN, with Bader's analysis of the density", "program": "our DFT code", "known_error": "In our tests on over 100 crystals, our DFT code's and VASP's mean charges of an element differed by 0.01 e in the median, and by about 0.3 e at most, in perchlorates, where our DFT code's match a calculation with all the electrons."}, "notes": ["Sites are numbered by element in the order of the structure's list, and are given only where an element's atoms differ by 0.05 e or more.", "A Bader charge is not an oxidation state: in a salt it's usually smaller, and in an alloy it also counts how the atoms share the space.", "Our own script averages the atoms' charges, and gives any maximum of the density on a bond between two like atoms of a non-metal or metalloid to those atoms.", "Electrons between the atoms, as in an electride, count as an atom's unless the density has a maximum there.", "The values leave out spin–orbit coupling."], "values": {"mean_charges_e": {"La": 1.37, "Ag": -1.06, "Au": -1.37}, "charges_of_unlike_sites_e": {"La1": 1.37, "La2": 1.52, "La3": 1.24, "La4": 1.52, "La5": 1.27, "Ag1": -0.45, "Ag2": -1.13, "Ag3": -1.15}, "mean_basin_volumes_Å3": {"La": 24.1, "Ag": 29.5, "Au": 28.2}}, "structure": {"cell": {"a": 14.82, "b": 22.312, "c": 3.894}, "sites": [["La", "2a", 0, 0, 0], ["La", "4g", 0.286, 0, 0], ["La", "4i", 0, 0.1693, 0], ["La", "4i", 0, 0.3656, 0], ["La", "8p", 0.2351, 0.1741, 0], ["Ag", "2c", 0.5, 0, 0.5], ["Ag", "8q", 0.1044, 0.2652, 0.5], ["Ag", "8q", 0.1357, 0.0739, 0.5], ["Au", "8q", 0.1514, 0.4015, 0.5]], "relaxed_in": "r²SCAN", "starting_structure": "a calculated one from the Alexandria database"}, "ground_state": {"method": "r²SCAN", "program": "our DFT code", "energy_above_hull_meV_per_atom": 36, "magnetic_order": "none"}, "run_times": {"this_property": ["Our DFT code, r²SCAN single point with Bader charges (24 atoms, 168 k-points): 83 s on 16 vCPUs (Intel Xeon)."]}}